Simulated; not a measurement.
{"formula": "LaCr2Si2C", "space_group": "P4/mmm", "property": "phonon-limited electrical resistivity", "method": {"name": "An attempt at harmonic phonons and their coupling to each spin's electrons by linear response in PBEsol, without spin–orbit coupling, and then at the Boltzmann equation with the spins held as they came out, whose result our own script scales to the converged plasma energies", "program": "dft"}, "notes": ["Magnons and disorder of the spins are left out. They add to the resistivity and mix the two spins' currents, the more so the nearer the ordering temperature is, which isn't calculated here.", "These numbers are for spins that are held in order, which can itself make directions differ. If the real crystal orders only below 300 K, or not at all, then at 300 K its current isn't polarised, and any disordered moments may scatter more than the phonons do.", "It's in PBEsol since we don't run r²SCAN's linear response on magnets.", "The remaining notes are on the crystal's structure and ground state.", "r²SCAN puts the magnetic metals Cr, Fe and Co too low in energy beside many of their compounds, so one that has been made can seem unstable, most of all where that element is among its competing phases.", "r²SCAN can give a metal moments that are too large, or that the real one lacks, and can choose the wrong order."], "caution": "Some of these results are doubtful; see the notes after them.", "values": {"resistivity_300K_microohm_cm": null}, "structure": {"cell": {"a": 4.017, "c": 5.572}, "sites": [["La", "1a", 0, 0, 0], ["Cr", "2e", 0, 0.5, 0.5], ["Si", "2h", 0.5, 0.5, 0.2287], ["C", "1b", 0, 0, 0.5]], "relaxed_in": "r²SCAN", "starting_structure": "a calculated one from the Materials Project"}, "ground_state": {"method": "r²SCAN", "program": "dft", "energy_above_hull_meV_per_atom": 26, "magnetic_order": "antiferromagnetic"}, "notes_on_the_results": {"notes": ["No value is given. PBEsol loses or turns 89% of its moments, so the response would be of another state than the ground state's. Either state may be the real one.", "Its moments change by 100% with the smearing and k-points of the linear response, so they are too fragile for it. The run's numbers follow all the same. They may be far off.", "The DFT code relaxed the crystal again in PBEsol, starting from the ground state's magnetic order, where its volume is 5.7% smaller and its cell's proportions change by 2%. The moments within its atoms' spheres are 90% below the ground state's. Linear response gave its harmonic phonons and their coupling to each spin's electrons, on a mesh that stands for a supercell 11 Å wide.", "With the spins held as they came out, the Boltzmann equation gives a perfect crystal 40.5 μΩ cm from phonons at 300 K, as the inverse of its mean conductivity. It is 34.5 in the plane of a and b, and 61.5 along c. The mean free path, weighted by the current, is 4.80 nm.", "Carriers, in PBEsol: those of each spin have a plasma energy of 2.02 eV and 0.35 states per eV per atom, with λ = 0.31 and λ_tr = 0.35. λ_tr counts each collision by how much it turns the current.", "The two spins conduct alike along every direction, so the current isn't polarised.", "By Drude's formula, the resistivity is scaled from the plasma energies on the Fermi surface's mesh to the converged ones. On half as many points along each axis of that mesh, it differs by up to 2%. For any spin that carries much of the current, the full mesh's density of states is within 3% of the converged one. The phonons' own mesh wasn't refined. At q = (0, 0, 0.25), q = (0.5, 0, 0.25) and q = (0.5, 0.5, 0.25) in the reciprocal axes of the cell that is given, where a distortion would double the magnetic cell, the phonons are merely interpolated, so an instability there could be missed."], "on_the_method": {"known_error": "It leaves out magnons and disorder of the spins, and in our tests it gave 0.24 to 0.79 times the measured resistivities of seven magnets that are ordered at 300 K, and Fe's current a polarisation of 21%, against 77% measured in a film (arXiv:2412.20531). Those runs had passed the checks that this one failed."}}, "run_times": {"this_property": ["PBEsol single point, 2 runs (12 atoms, spin-polarised): 7 s (50 k-points) and 19 s (486 k-points) on 4 vCPUs (AMD EPYC).", "PBEsol relaxation (12 atoms, 200 k-points, spin-polarised, 7 steps): 13 s on 16 vCPUs (AMD EPYC).", "PBEsol DFPT electron–phonon coupling with its ground state and Boltzmann resistivity (12 atoms, 216 k-points, 8-point q-mesh, 4,096-point fine k- and q-mesh, spin-polarised): 70 min on 60 vCPUs (Intel Xeon).", "Together these used 71 vCPU-hours."]}}